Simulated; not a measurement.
{"material": "amorphous C₄₄Si₃₆H₂₀ at 2.317 g/cm³", "family": "covalent amorphous films", "design": {"base": "C", "second": "Si", "second_percent": 36, "third": "H", "third_percent": 20, "fourth": null, "fourth_percent": 0, "packing": 94}, "nominal_atomic_percent": {"C": 44.0, "H": 20.0, "Si": 36.0}, "method": "One cell of this glass, which learned potentials quenched from the melt and DFT then relaxed. One cell's values scatter about the glass's. Springs hindered gas molecules from forming while it was hot, and where there is Si they also hinder any O from bonding to C or H. The density is an input. So fast a quench leaves far more dangling bonds than a real film has, and the composition may really crystallise or unmix. VASP then calculated the cells in r²SCAN+rVV10 at one k-point, without spin. A cell counts as relaxed if no force is over 0.15 eV/Å. A learned potential proposes how the ions follow a strain or a field, and directions in which it slides are pinned. That can leave one cell's modulus a fifth too high. The moduli are Voigt's averages, an upper bound. Neighbours are counted within 0.4 Å of the sum of their covalent radii but not across four-membered rings, and their means are over the atoms other than hydrogen. The mean bond length averages each kind of bond's median, and leaves out bonds to hydrogen. The formation energy is from the elements' crystals and molecules, whose runs had their own cutoff and k-meshes, with no correction. The electrons' responses are plain r²SCAN's. The spectrum is of independent electrons on a finer mesh, with the empty bands raised by HSE06's shift. The index is at 633 nm, from ε∞ in a finite field, with that spectrum's dispersion. A defect's absorption can pull a cell's index below √ε∞.", "check_against_measurements": {"summary": "Against measurements on deposited films, at their measured densities, this method's mean error, and its root-mean-square error in a change, were: Young's modulus 15% high and 31% (9 cases, and 4 with no value); index 31% high and 76% (10 cases, and 7 with no value); dielectric constant κ 4% low and 23% (13 cases, and 1 with no value). Over amorphous materials of all sorts, they were 1% high and 2% for 50 bond lengths, and 1% high and 13% for 53 coordination numbers. The index did no better than predicting no change. No formation energy or thermal conductivity was compared.", "properties": {"Young's modulus": {"bar": "missed, with an error in a change of 31%, against a bar of 22% and 143% for predicting no change", "least_change_taken_as_resolved": "37%"}, "dielectric constant κ": {"bar": "missed, with an error in a change of 23%, against a bar of 15% and 40% for predicting no change", "least_change_taken_as_resolved": "27%"}, "mean bond length": {"bar": "missed, with an error in a change of 2.7% among films, against a bar of 2% and 22% for predicting no change", "least_change_taken_as_resolved": "4%"}, "mean coordination number": {"bar": "missed, with an error in a change of 13% (15% among films), against a bar of 10% and 69% for predicting no change", "least_change_taken_as_resolved": "17%"}}, "failed": {"refractive index": "an error in a change of 76%, against a bar of 3.5% and 18% for predicting no change"}}, "atoms_in_the_cell": {"C": 53, "H": 24, "Si": 43}, "density_g_per_cm3": 2.317, "youngs_modulus_gpa": 177.871, "mean_coordination": 3.938, "mean_bond_length_angstrom": 1.916, "formation_energy_ev_per_atom": 0.108, "pressure_gpa": -8.173, "bulk_modulus_gpa": 83.992, "shear_modulus_gpa": 77.535, "hse06_gap_between_levels_at_gamma_ev": 0.293, "failures": ["It gave no response to a field. Its gap in r²SCAN is under 0.25 eV, which is too narrow for a finite field."], "structure_from_the_learned_potential": {"cubic_cell_side_angstrom": 11.022, "positions_angstrom": {"C": [[10.82, 1.035, 5.401], [5.996, 10.884, 2.554], [0.995, 1.906, 0.995], [6.639, 4.738, 4.704], [0.932, 3.33, 0.488], [7.61, 4.009, 7.486], [0.922, 6.757, 5.178], [10.644, 1.367, 9.577], [1.867, 7.539, 2.182], [3.555, 8.418, 5.649], [0.844, 9.806, 3.854], [8.979, 0.11, 3.141], [9.654, 4.815, 5.139], [10.164, 2.759, 2.719], [7.614, 1.106, 8.693], [10.664, 6.725, 10.957], [0.785, 4.394, 1.735], [2.749, 5.506, 0.091], [9.37, 9.478, 9.392], [6.16, 3.083, 10.322], [5.68, 10.275, 5.824], [7.947, 0.687, 0.245], [1.926, 2.594, 3.46], [11.013, 4.025, 5.255], [4.061, 2.574, 1.417], [2.972, 10.742, 1.996], [10.798, 1.612, 1.841], [0.302, 9.982, 0.802], [10.383, 4.267, 2.202], [3.124, 4.156, 5.521], [4.851, 2.438, 4.244], [8.123, 1.995, 5.055], [3.911, 8.683, 4.12], [2.795, 0.296, 5.311], [6.247, 9.431, 9.546], [0.55, 4.5, 9.038], [0.786, 9.36, 6.914], [7.22, 8.354, 3.813], [3.464, 10.005, 8.165], [4.844, 0.336, 10.685], [1.886, 7.31, 8.532], [8.32, 8.858, 0.923], [10.011, 7.03, 7.735], [1.896, 4.125, 2.856], [3.459, 8.593, 10.916], [9.862, 7.465, 3.306], [4.492, 8.473, 1.097], [8.852, 3.684, 10.64], [8.94, 9.67, 6.097], [8.058, 5.812, 2.088], [7.062, 2.883, 2.244], [3.272, 2.865, 9.42], [4.713, 5.394, 2.798]], "H": [[7.801, 7.138, 9.834], [2.749, 2.046, 8.921], [6.188, 9.605, 6.524], [5.481, 2.123, 5.079], [6.142, 0.228, 5.946], [7.07, 1.71, 5.083], [4.565, 6.696, 9.308], [7.374, 5.052, 7.722], [7.917, 9.678, 6.49], [1.039, 9.738, 9.565], [9.992, 1.332, 1.137], [4.324, 7.783, 6.112], [5.978, 4.149, 10.526], [0.148, 3.767, 6.306], [7.534, 0.811, 7.644], [3.846, 3.377, 8.643], [2.165, 0.358, 10.193], [11.01, 1.246, 8.552], [6.716, 5.8, 4.989], [0.724, 4.192, 8.004], [3.218, 4.393, 6.584], [10.69, 1.546, 6.363], [5.432, 8.028, 0.755], [9.007, 6.73, 8.066]], "Si": [[3.797, 7.463, 2.645], [4.45, 9.784, 9.637], [1.863, 7.772, 6.442], [1.859, 9.253, 8.439], [8.023, 3.815, 5.725], [9.047, 0.375, 9.702], [1.581, 4.954, 4.688], [4.692, 10.404, 1.329], [1.202, 6.166, 1.006], [3.232, 6.961, 9.92], [8.495, 2.046, 3.204], [4.779, 4.349, 4.485], [2.036, 9.222, 1.096], [0.236, 6.395, 9.056], [6.675, 4.791, 2.783], [3.119, 2.215, 4.829], [0.821, 0.523, 10.764], [2.041, 4.059, 10.173], [7.704, 8.612, 10.067], [4.533, 2.167, 10.656], [10.06, 8.726, 0.063], [8.724, 8.193, 4.824], [2.538, 1.593, 1.954], [5.804, 9.534, 4.06], [10.028, 8.981, 7.575], [9.271, 5.123, 0.741], [9.121, 0.318, 5.061], [5.505, 1.864, 2.611], [9.537, 5.552, 3.341], [8.182, 7.698, 2.367], [0.622, 7.92, 3.607], [10.118, 6.491, 5.929], [0.207, 2.484, 4.238], [10.765, 10.778, 2.521], [2.738, 10.169, 3.73], [7.8, 10.575, 1.757], [3.899, 10.173, 6.418], [3.511, 4.445, 1.745], [7.397, 2.971, 8.892], [7.574, 2.574, 0.452], [6.572, 0.14, 9.992], [0.987, 10.65, 5.546], [10.556, 3.241, 10.099]]}}, "structure_relaxed_by_dft": {"cubic_cell_side_angstrom": 11.022, "positions_angstrom": {"C": [[10.816, 1.014, 5.451], [6.021, 10.909, 2.558], [1.019, 1.901, 0.993], [6.655, 4.756, 4.66], [0.941, 3.325, 0.49], [7.463, 3.905, 7.423], [0.943, 6.752, 5.169], [10.59, 1.412, 9.585], [1.853, 7.542, 2.184], [3.577, 8.431, 5.667], [0.856, 9.808, 3.874], [8.999, 0.121, 3.14], [9.642, 4.795, 5.139], [10.233, 2.726, 2.74], [7.506, 0.922, 8.607], [10.619, 6.788, 10.94], [0.748, 4.359, 1.688], [2.731, 5.516, 0.112], [9.363, 9.474, 9.394], [6.203, 3.049, 10.23], [5.677, 10.309, 5.826], [7.953, 0.729, 0.222], [1.935, 2.603, 3.463], [0.007, 4.021, 5.296], [4.08, 2.586, 1.426], [2.982, 10.741, 2.011], [10.849, 1.592, 1.866], [0.323, 10.002, 0.802], [10.522, 4.116, 2.409], [3.157, 4.156, 5.521], [4.869, 2.451, 4.228], [8.113, 1.995, 5.036], [3.929, 8.69, 4.122], [2.791, 0.306, 5.329], [6.224, 9.356, 9.65], [0.562, 4.522, 9.052], [0.785, 9.337, 6.919], [7.23, 8.39, 3.829], [3.468, 10.01, 8.188], [4.84, 0.321, 10.709], [1.887, 7.318, 8.553], [8.334, 8.89, 0.951], [9.995, 7.022, 7.7], [1.905, 4.115, 2.887], [3.44, 8.596, 10.927], [9.872, 7.452, 3.343], [4.489, 8.463, 1.118], [9.011, 3.843, 10.914], [8.948, 9.665, 6.099], [8.097, 5.858, 2.05], [7.088, 2.905, 2.205], [3.303, 2.891, 9.429], [4.711, 5.422, 2.779]], "H": [[7.878, 7.075, 9.958], [2.777, 2.08, 8.907], [6.184, 9.62, 6.517], [5.493, 2.206, 5.098], [6.146, 0.265, 5.943], [7.059, 1.699, 5.002], [4.564, 6.672, 9.338], [7.084, 4.896, 7.709], [7.906, 9.649, 6.454], [1.026, 9.728, 9.577], [10.011, 1.329, 1.18], [4.355, 7.808, 6.144], [6.013, 4.135, 10.291], [0.143, 3.776, 6.358], [7.441, 0.462, 7.62], [3.885, 3.425, 8.665], [2.143, 0.388, 10.114], [10.976, 1.325, 8.557], [6.754, 5.823, 4.937], [0.719, 4.21, 8.014], [3.268, 4.41, 6.583], [10.658, 1.516, 6.419], [5.413, 7.993, 0.756], [8.985, 6.698, 8.0]], "Si": [[3.797, 7.434, 2.656], [4.409, 9.782, 9.695], [1.885, 7.771, 6.444], [1.846, 9.248, 8.448], [7.998, 3.813, 5.676], [9.018, 0.375, 9.682], [1.595, 4.955, 4.71], [4.704, 10.388, 1.363], [1.178, 6.175, 1.012], [3.226, 6.958, 9.945], [8.506, 2.058, 3.204], [4.79, 4.365, 4.456], [2.044, 9.235, 1.107], [0.238, 6.411, 9.036], [6.679, 4.801, 2.732], [3.144, 2.213, 4.845], [0.818, 0.551, 10.743], [2.052, 4.069, 10.178], [7.736, 8.582, 10.11], [4.542, 2.168, 10.675], [10.085, 8.782, 0.061], [8.723, 8.243, 4.827], [2.557, 1.583, 1.956], [5.782, 9.575, 4.06], [10.028, 8.97, 7.577], [9.145, 5.511, 0.481], [9.115, 0.322, 5.056], [5.533, 1.875, 2.605], [9.544, 5.513, 3.322], [8.195, 7.723, 2.394], [0.651, 7.932, 3.621], [10.174, 6.461, 5.904], [0.252, 2.453, 4.329], [10.805, 10.777, 2.536], [2.752, 10.174, 3.742], [7.814, 10.618, 1.761], [3.897, 10.182, 6.425], [3.503, 4.456, 1.735], [7.07, 2.71, 8.611], [7.626, 2.657, 0.406], [6.559, 0.105, 10.052], [0.997, 10.644, 5.571], [10.565, 3.291, 10.136]]}}, "run_times": ["melt and quenches on learned NEPs in LAMMPS, and an anneal on PET-MAD-S 1.6, 6 runs (113 to 120 atoms): 4,534 to 6,328 s each on 4 vCPUs (AMD EPYC).", "r²SCAN+rVV10 relaxation in VASP, 6 runs (113 to 120 atoms): 356 to 915 s each on 16 vCPUs (AMD EPYC, Intel Xeon).", "r²SCAN response to a field in VASP, with no result, 3 runs: 85 to 101 s each on 16 vCPUs (AMD EPYC, Intel Xeon).", "r²SCAN+rVV10 elastic constants in VASP, 6 runs (113 to 120 atoms): 791 to 1,585 s each on 16 vCPUs (AMD EPYC, Intel Xeon).", "HSE06 levels in VASP, 4 runs (119 to 120 atoms): 122 to 997 s each on 16 vCPUs (AMD EPYC).", "r²SCAN optical spectrum in VASP, 4 runs (119 to 120 atoms): 503 to 1,990 s each on 16 vCPUs (AMD EPYC, Intel Xeon).", "r²SCAN response to a field in VASP (119 atoms): 1,242 s on 16 vCPUs (AMD EPYC).", "r²SCAN+rVV10 force constants in VASP (119 atoms): 1,493 s on 16 vCPUs (AMD EPYC)."]}